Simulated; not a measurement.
{"property": "core-level binding energies and their shifts (XPS)", "surface": "Si(100)-(2×1), with one H on each dimer atom", "species": "What this step leaves on the surface.", "step": "Ligand exchange on a hydrogen-ended face, on Si(100)-(2×1), with one H on each dimer atom: RuCp₂ binds at Si–H and loses Cp as CpH", "equation": "Si–H* + RuCp₂ → Si–Ru(C₅H₅)* + CpH", "notation": "A star marks what is bound to the surface. Cp is cyclopentadienyl.", "molecules": ["RuCp₂, bis(cyclopentadienyl)ruthenium", "CpH, cyclopentadiene"], "structure_from": "r²SCAN+rVV10 in our DFT code relaxed it, after a search with a learned potential. In that functional the step's energy is +1.32 eV, where a negative one is downhill. That doesn't show that the step occurs, and the product may have lower forms.", "series": ["Core levels after a step on several surfaces: RuCp₂ binds at X–H and loses Cp as CpH, changing the surface", "Core levels after a step on Si(100)-(2×1), with one H on each dimer atom: M(C₅H₅)₂ binds at Si–H and loses Cp as CpH, changing the central atom M", "Core levels after a step on Si(100)-(2×1), with one H on each dimer atom: RuL₂ binds at Si–H and loses L as HL, changing the ligand L"], "slab": "The slab was cut from the bulk crystal, with 7 atomic layers and an H-capped back. The lowest 2 layers and their H are held. Here its cell has 56 Si, 28 H, Ru and 5 C in all, on 1.18 nm², which makes 0.85 of the added species per nm². This is the flat monohydride, whereas a wafer that was last cleaned in HF is rougher and richer in H.", "definition": "A binding energy is the energy that takes one electron out of that atom's core shell, with the other electrons relaxed and the nuclei held, as in the main line of an X-ray photoelectron spectrum (XPS). It counts from the clean face's vacuum level, with the substrate's own lines held where they are on the clean face, as spectra are aligned in practice. A measured spectrum counts from the sample's Fermi level, and so lies several eV lower, so it's the distances between the lines here, the substrate's included, that compare with one. A shift is this line less the other, so that a positive one is a higher binding energy. Its initial-state part is the change in the depth of the shell's Kohn–Sham level without a hole, and its final-state part is the rest, which is negative where the hole is better screened. Satellites, multiplets and vibrations are left out.", "method": "Plane-wave PAW DFT in VASP 6.6.1, in r²SCAN, HSE06 and PBEsol, all on that one structure, with a cutoff of 450 eV, real-space projectors, Gaussian smearing of 0.05 eV, a shifted 2×2 mesh, and the Coulomb kernel cut off across the vacuum. The PAW files are Si_GW, H, Ru and C. Each energy is the difference of two self-consistent total energies, with and without the hole (ΔSCF). The hole is spherical and has no spin, and the rest of the core is frozen. The runs have no spin. The electron leaves the slab. Our own classical correction turns the thin slab, with a hole in every cell, into a thick solid with one hole. It treats the hole as a charge in a layered dielectric (after Komsa and Pasquarello, Phys. Rev. Lett. 110, 095505, 2013), whose permittivity is the slab's own answer to a field in r²SCAN. With a hole the bands' fillings are held, with few or no empty bands, so VASP's warnings of too few bands and of their order are expected. The energy is minimised until a step gains under 3 meV, or for at most 16 steps (twice, if those still gain over 30), in PBEsol from the ground state's orbitals, and then in each other functional from the last one's. That aims at the state which grows out of the ground state, though where the hole pulls an empty level down, electrons can drift into it. HSE06 took one point of that mesh, plus r²SCAN's change from there to the whole mesh. Charges are Bader's, from critic2, and count the hole's own. They're only a rough guide to a shift, since a hole makes its atom's basin swell, and the border between two atoms of one element moves easily. So a species' gain of Bader electrons overstates what the hole draws from the slab, most of all where its atom is bonded to the surface. A bond here is a distance within about 0.4 Å of the sum of two covalent radii.", "scale": "The calculation gives only differences, so each functional is made to match one measured line of each element, which no shift depends on: Ru 3d5/2 at 280 eV from the Fermi level in ruthenium (as given by the X-Ray Data Booklet), with HSE06 made to match r²SCAN on RuCp2 gas instead; C 1s at 290.84 eV in CH4 gas (as given by Wang and Chong, 2025); Si 2p3/2 at 107.1 eV in SiH4 gas (our estimate from the 107.3 eV that Ozaki et al., 2016 give for Si 2p, which we take for the doublet's centre). ", "known_errors": "Our lab check was on bare and ended faces of Si, Ge, diamond and SiC, small organic molecules on Si and Ge, and bare III–V faces. r²SCAN missed 31 measured shifts between two lines of one element in one sample by 0.12 eV on average, or 25% of their mean size (HSE06 by 0.12 eV and PBEsol by 0.14 eV), and by 0.6 at most, and had the right sign in 24 of the 25 of 0.2 eV or more. It missed 6 distances between lines of unlike elements by 0.17 eV on average, or 0.06% (HSE06 by 0.16 eV and PBEsol by 0.24 eV), and by 0.3 at most. In a change of those from one species or surface to another it missed by 0.23 eV, or 25% of the changes' mean size. That met our own marks. It had no case like this one, with such a species on this sort of substrate, so these values' errors may be larger. A transition metal's own line in a compound is less sure: r²SCAN missed 6 measured shifts of Ti, Cr, Fe and Co between gases by 0.45 eV on average, or 18% (HSE06 by 0.30 eV). The scale of Ru is set in a metallic crystal, and carries over to other materials less well. On such scales r²SCAN's binding energies of gases were off from measurements by -0.1 to +0.1 eV for Sn, -1.2 to -0.3 eV for Ti, -1.1 to -0.3 eV for Cr, +0.3 to +0.4 eV for Fe and +0.2 to +0.9 eV for Co (at most 0.3%), and no other element was tested. A distance between such a line and another element's has that error too, and shifts between like compounds should be surer. On the molecules by which we chose the PAW files, r²SCAN's shifts differed on average from those of all-electron PySCF, whose whole core relaxes, by 0.34 eV for Ru (5%; 3 molecules; 0.07 eV in the final-state part alone), 0.05 eV for C (1%; 10 molecules; 0.03 eV in the final-state part alone) and 0.18 eV for Si (7%; 6 molecules; 0.11 eV in the final-state part alone). In tests on a few insulators and semiconductors, a line moved by 0.03 eV on average and 0.16 at most with the holes twice as far apart, at the same coverage (21 holes, in PBEsol); by 0.03 eV on average and 0.10 at most with a thicker slab (9 holes, in PBEsol); by 0.01 eV on average and 0.08 at most with a finer k-mesh (15 holes, in PBEsol); by 0.03 eV on average and 0.13 at most with a cutoff of 600 eV and exact projectors (9 holes, in r²SCAN). No shift of a surface species from a free molecule was checked against measurements, and such a one also has the error of the face's vacuum level. The lines are for this coverage, and include the field of the species in the other cells. In three PBEsol tests outside metals, a quarter of the coverage moved a line by 0.14 to 0.37 eV, or 14 to 27% of the species' change to the vacuum level. A line also depends on its structure: bonds 0.02 Å shorter moved one molecule's Hf 4f by 0.22 eV.", "substrate": {"about": "Its own lines are of a hole on one atom near the clean slab's middle, which is only 4 Å under its outermost atoms, moved by their initial-state shifts to the mean of that element's atoms there.", "binding_energy_eV": {"Si 2p3/2": {"r²SCAN": 103.85, "HSE06": 103.91, "PBEsol": 103.99}}, "standard_deviation_of_those_atoms'_levels_in_r²SCAN_eV": {"Si": 0.17}, "electronic_permittivity_in_the_slab's_middle_in_r²SCAN": 11.5, "change_of_the_vacuum_level_from_the_clean_face's_in_r²SCAN_eV": -0.67}, "lines": [{"line": "Ru 3d5/2", "atom": "Ru1", "which_is": "Ru in C5H5Ru, bonded to 5 C, and to 3 Si of the surface", "atoms_like_it_with_itself": 1, "bond_lengths_ang": {"C": [2.15, 2.17, 2.2, 2.23, 2.24], "surface Si": [2.37, 2.4, 2.46]}, "height_over_the_clean_face's_outermost_heavy_atom_ang": 1.2, "doubt": "Its energy was slow to settle, probably as electrons drifted into a level that the hole pulls down. So every functional's value may include some or all of that transfer, and a measured line may be split, or lie higher. ", "binding_energy_eV": {"r²SCAN": 284.86, "HSE06": 284.84, "PBEsol": 284.64}, "shifts": [{"from": "free RuCp2's Ru bonded to 10 C", "eV": {"r²SCAN": -0.91, "HSE06": -0.92, "PBEsol": -1.07}, "initial-state_part_in_r²SCAN_eV": 1.42, "final-state_part_in_r²SCAN_eV": -2.33}], "in_r²SCAN": {"bader_charge_without_and_with_the_hole_e": [-0.16, -0.43], "species'_gain_of_bader_electrons_with_the_hole": 0.87, "correction_for_the_hole's_images_already_included_eV": 2.48}}, {"line": "C 1s", "atom": "C2", "which_is": "C in C5H5Ru, bonded to H, 2 C and Ru", "atoms_like_it_with_itself": 5, "bond_lengths_ang": {"H": [1.08], "C": [1.43, 1.44], "Ru": [2.15]}, "height_over_the_clean_face's_outermost_heavy_atom_ang": 2.1, "doubt": "Its energy was slow to settle, probably as electrons drifted into a level that the hole pulls down. So every functional's value may include some or all of that transfer, and a measured line may be split, or lie higher. ", "binding_energy_eV": {"r²SCAN": 289.74, "HSE06": 289.86, "PBEsol": 289.74}, "shifts": [{"from": "free RuCp2's C bonded to H, 2 C and Ru", "eV": {"r²SCAN": -0.34, "HSE06": -0.31, "PBEsol": -0.48}, "initial-state_part_in_r²SCAN_eV": 1.45, "final-state_part_in_r²SCAN_eV": -1.79}], "in_r²SCAN": {"bader_charge_without_and_with_the_hole_e": [-0.07, -1.2], "species'_gain_of_bader_electrons_with_the_hole": 0.54, "range_of_the_like_atoms'_initial-state_shifts_from_this_one_eV": [-0.1, 0.08], "correction_for_the_hole's_images_already_included_eV": 2.62}}, {"line": "Si 2p3/2", "atom": "Si3", "which_is": "surface Si bonded to H and 2 Si, and to Ru of the species", "atoms_like_it_with_itself": 1, "bond_lengths_ang": {"H": [1.51], "Si": [2.39, 2.41], "species Ru": [2.37]}, "height_over_the_clean_face's_outermost_heavy_atom_ang": 0.4, "binding_energy_eV": {"r²SCAN": 104.0, "HSE06": 104.09, "PBEsol": 104.11}, "shifts": [{"from": "the substrate's own line", "eV": {"r²SCAN": 0.15, "HSE06": 0.18, "PBEsol": 0.12}, "initial-state_part_in_r²SCAN_eV": 0.01, "final-state_part_in_r²SCAN_eV": 0.14}], "in_r²SCAN": {"bader_charge_without_and_with_the_hole_e": [0.95, -0.34], "correction_for_the_hole's_images_already_included_eV": 2.48}}, {"line": "Si 2p3/2", "atom": "Si4", "which_is": "surface Si bonded to 3 Si, and to Ru of the species", "atoms_like_it_with_itself": 2, "bond_lengths_ang": {"Si": [2.28, 2.33, 2.35], "species Ru": [2.46]}, "height_over_the_clean_face's_outermost_heavy_atom_ang": -1.3, "binding_energy_eV": {"r²SCAN": 103.55, "HSE06": 103.63, "PBEsol": 103.72}, "shifts": [{"from": "the substrate's own line", "eV": {"r²SCAN": -0.3, "HSE06": -0.28, "PBEsol": -0.27}, "initial-state_part_in_r²SCAN_eV": -0.21, "final-state_part_in_r²SCAN_eV": -0.09}], "in_r²SCAN": {"bader_charge_without_and_with_the_hole_e": [0.04, -1.29], "range_of_the_like_atoms'_initial-state_shifts_from_this_one_eV": [0.0, 0.06], "correction_for_the_hole's_images_already_included_eV": 2.4}}], "agreement_of_the_functionals": {"shifts_whose_sign_they_agree_on": 4, "shifts_whose_sign_they_disagree_on": 0, "their_mean_span": "0.10 eV, or 25% of the shifts' mean size"}, "clean_face's_top_atoms'_binding_energies_in_r²SCAN_eV": ["Si bonded to H and 3 Si, 0.0 Å deep: 104.12", "Si bonded to 4 Si, 1.2 Å deep: 103.87"], "structure": {"about": "In Å, with z along the outward normal. The atoms with lines are numbered, and the rest of the species and the slab's nearest atoms follow.", "cell_ang": [[10.872, 0.0, 0.0], [0.0, 10.872, 0.0], [0.0, 0.0, 23.0]], "atoms": ["Ru1 0.00 0.00 0.00", "C2 -1.21 1.54 0.89", "Si3 -1.14 -1.93 -0.76", "Si4 -0.16 0.23 -2.44", "C 0.11 1.74 1.40", "C 0.49 0.57 2.10", "C -0.61 -0.35 2.09", "C -1.67 0.26 1.36", "H -1.79 2.24 0.32", "H 0.72 2.62 1.25", "H 1.45 0.39 2.56", "H -0.63 -1.32 2.55", "H -2.66 -0.15 1.19", "H -1.79 -2.59 0.44", "H -1.75 4.49 0.20", "Si 1.67 1.07 -1.36", "Si 1.05 -1.17 -3.85", "Si -1.61 1.61 -3.67", "Si -2.80 -2.52 -2.38", "Si 0.69 -3.46 -1.14", "H -4.45 1.74 0.22", "Si -2.13 4.84 -1.21", "Si -3.05 3.03 -2.41", "H 1.17 -3.97 0.18", "Si -4.84 2.11 -1.18", "H 3.67 -1.00 0.20"]}, "run_times": ["the ground state of a slab in VASP, in PBEsol and then r²SCAN, with its answer to a field (90 atoms): 421 s on 16 vCPUs (AMD EPYC).", "the ground state of a slab in VASP, in PBEsol and then r²SCAN and then HSE06 (90 atoms): 386 s on 16 vCPUs (AMD EPYC).", "a core hole of a slab in VASP, in PBEsol and then r²SCAN, 4 runs (90 atoms): 244 to 299 s each on 16 vCPUs (AMD EPYC).", "a core hole of a slab in VASP, in PBEsol and then r²SCAN and then HSE06, 4 runs (90 atoms): 320 to 510 s each on 16 vCPUs (AMD EPYC, Intel Xeon)."]}